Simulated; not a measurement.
{"material": "amorphous Si₂₉In₁₄Te₃₈Se₁₉", "nominal_atomic_percent": {"In": 14.0, "Se": 19.0, "Si": 29.0, "Te": 38.0}, "how_its_cells_were_made": "A learned potential (a NEP) cooled 6 melts of about 100 atoms (starting temperature 1200 K) at 0.7 K/ps, under 0.3 GPa, and another, PET-MAD, annealed them. VASP, in r²SCAN+rVV10 without spin, then relaxed each glass's atoms and volume at 0 K. The melts were cooled under a load, which was chosen to bring six trial glasses near their measured densities. So fast a quench leaves more disorder than a real glass has, and the composition may really crystallise or unmix.", "cell": "Number 4 of 6. One cell's values scatter about the glass's.", "atoms_in_the_cell": {"In": 14, "Se": 19, "Si": 29, "Te": 38}, "structure": {"method": "A learned potential's quench, last relaxed in r²SCAN+rVV10 by our DFT code.", "cubic_cell_side_angstrom": 14.893, "positions_angstrom": {"In": [[1.87, 12.51, 14.68], [11.75, 8.12, 10.15], [12.28, 4.49, 3.04], [13.93, 13.91, 4.98], [3.57, 0.85, 11.91], [9.47, 7.72, 12.57], [4.41, 13.27, 5.83], [10.58, 8.47, 1.68], [4.37, 4.79, 5.35], [13.57, 13.13, 14.54], [4.6, 2.43, 7.95], [4.55, 0.7, 0.6], [0.92, 10.67, 9.39], [10.08, 4.16, 0.55]], "Se": [[4.96, 7.38, 3.95], [11.85, 6.5, 5.62], [12.61, 7.14, 13.12], [8.04, 8.84, 5.66], [3.01, 4.1, 9.13], [8.56, 13.31, 2.76], [9.63, 11.06, 8.37], [6.0, 11.13, 7.9], [2.35, 9.64, 2.94], [4.33, 3.15, 12.97], [4.58, 10.45, 0.36], [11.06, 0.92, 13.12], [4.91, 0.32, 9.57], [6.24, 0.79, 4.11], [11.86, 10.74, 0.45], [8.2, 1.62, 0.84], [4.3, 7.06, 13.21], [5.9, 11.12, 3.81], [11.51, 0.05, 1.42]], "Si": [[7.84, 9.79, 7.75], [0.67, 2.28, 13.59], [1.12, 1.52, 7.08], [7.59, 1.52, 5.88], [8.38, 13.51, 11.22], [2.21, 7.78, 12.55], [7.44, 8.12, 9.3], [14.0, 4.07, 8.94], [12.73, 8.09, 4.16], [14.51, 2.69, 5.71], [13.55, 5.22, 12.7], [5.85, 9.17, 5.01], [8.23, 0.7, 2.96], [8.99, 11.32, 10.58], [10.83, 13.42, 3.06], [3.79, 6.79, 0.55], [12.08, 11.52, 2.53], [4.0, 11.16, 2.48], [7.23, 0.13, 9.7], [14.09, 6.53, 6.2], [2.3, 3.91, 13.57], [5.62, 6.3, 1.96], [10.1, 0.21, 11.15], [4.71, 9.43, 7.06], [2.91, 8.93, 0.85], [7.67, 6.84, 1.03], [12.76, 12.29, 10.21], [9.7, 0.05, 14.76], [1.16, 2.82, 9.08]], "Te": [[5.63, 3.94, 2.64], [9.61, 2.12, 4.49], [2.51, 10.59, 6.88], [7.83, 14.32, 7.32], [8.18, 9.26, 0.53], [3.2, 1.6, 5.66], [7.81, 5.43, 13.85], [12.42, 3.85, 10.86], [14.81, 8.78, 5.37], [0.05, 12.36, 11.48], [13.27, 10.83, 8.18], [0.55, 4.89, 4.84], [12.48, 3.11, 7.15], [11.19, 11.19, 11.89], [11.0, 9.94, 4.24], [0.88, 9.05, 14.24], [3.16, 13.45, 2.73], [14.49, 12.11, 2.89], [14.6, 6.51, 8.62], [9.01, 6.29, 9.59], [1.98, 5.06, 0.88], [8.61, 2.13, 10.39], [6.99, 3.6, 7.12], [13.2, 7.31, 1.83], [0.78, 1.22, 11.14], [0.34, 14.07, 7.46], [1.27, 0.66, 0.42], [2.72, 8.8, 10.37], [4.23, 13.36, 13.04], [14.25, 1.45, 3.6], [11.22, 13.69, 5.51], [1.14, 5.48, 11.82], [7.94, 13.35, 13.73], [13.53, 3.44, 14.5], [9.22, 6.13, 2.9], [11.92, 14.6, 9.46], [7.16, 9.72, 11.36], [5.27, 7.24, 8.3]]}}, "density": {"method": "The volume that VASP's r²SCAN+rVV10 gave after the learned potential's quench.", "known_error": "It was about 4% under the measured density in 32 chalcogenide glasses and films.", "g_per_cm3": 4.41}, "thermal_conductivity": {"method": "Calculated by the harmonic theory of Allen and Feldman, in r²SCAN+rVV10 without spin, by our plane-wave PAW DFT code. That relaxed the cell's atoms again at its volume, to 0.003 eV/Å, and found its force constants by perturbation theory, at 300 eV and Γ. They were interpolated to 4×4×4 wavevectors, with the long-ranged forces of the Born charges. A mode's diffusivity sums its couplings to the others by the heat flux, and we gave that sum's delta function a Gaussian's standard deviation of 0.36 meV, which is four spacings of the lower half of the modes. The modes have Bose–Einstein statistics, and the structure is frozen at every temperature. Anharmonicity, the long free paths of sound waves, any electrons' heat and a film's interfaces are left out.", "known_error": "It usually reads low, and it failed its check on changes. For about 35 chalcogenide glasses and films at room temperature, it gave a median of about 0.75 of the measured value, and 0.6 to 1.15 for eight in ten. Most bulk selenides read about 0.7, as did Ge₂Sb₂Te₅, the best-measured film, while one laboratory's films and two Te-rich glasses mostly read high. It followed the changes among bulk Ge–Ga–Se glasses, but among like tellurides it did worse than assuming none. Other temperatures are unchecked, and many such glasses soften or crystallise below 600 K.", "at_300_k_w_per_m_k": 0.132, "along_x_y_and_z_at_300_k_w_per_m_k": [0.124, 0.12, 0.151], "by_temperature_w_per_m_k": {"100 K": 0.117, "150 K": 0.125, "200 K": 0.128, "250 K": 0.13, "300 K": 0.132, "400 K": 0.133, "500 K": 0.134, "600 K": 0.134}}, "dielectric_response": {"method": "Perturbation theory in r²SCAN+rVV10 by our DFT code, on one shifted k-point, with the ions' part from the harmonic modes at Γ. One soft mode can dominate that part in a cell.", "known_error": "These weren't checked against measurements, and defect levels in a quenched cell's gap can inflate them. In 99 chalcogenide cells the electronic constant was a median 6% above that of a method in VASP, and the static one 9%. In this cell, the program warned that the k-points may be too few for this response.", "electronic_dielectric_constant": 8.44, "static_dielectric_constant": 13.9, "mean_born_charges_e": {"In": 2.21, "Se": -1.65, "Si": 1.78, "Te": -1.34}}, "run_times": ["r²SCAN+rVV10 relaxation, perturbation theory with a field and Allen–Feldman sums in our DFT code (100 atoms): 977 s on 16 vCPUs (AMD EPYC)."]}